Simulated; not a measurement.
{"formula": "Be2SnGeP4", "space_group": "I-4", "property": "point defect", "of": {"defect": "Sb on Sn's site"}, "method": {"name": "HSE06 supercell at one k-point, with the atoms held where r²SCAN left them after a search in PBEsol, and corrected for its size", "program": "VASP 6.6.1, with our DFT code for the band gap and the permittivities, and pydefect 0.10.1 for the correction"}, "notes": ["Charges from +1 to −1 were calculated, in a supercell of 48 atoms whose images lie 9.9 Å apart. There, at one mean-value k-point, away from Γ, VASP relaxed nine defect structures with PBEsol, and then, with r²SCAN, the best at each charge that the defect held. A relaxation stops, often at its first step in the second functional, once it is predicted to gain under 4 meV more in the first or 8 meV in the second, and that gain is counted. One that runs out of steps may have up to 50 meV left. The size correction (after Kumagai and Oba) uses a static permittivity of 11.3 to 11.4 by axis.", "Only the nearest neighbours are listed, so longer bonds may be left out.", "The remaining notes are on the crystal's structure and ground state.", "The gap in r²SCAN is typically 20 to 30% too narrow, by our tests."], "caution": "Some of these results are doubtful; see the notes after them.", "structure": {"cell": {"a": 5.298, "c": 10.646}, "sites": [["Be", "2a", 0, 0, 0], ["Be", "2c", 0, 0.5, 0.25], ["Sn", "2b", 0, 0, 0.5], ["Ge", "2d", 0, 0.5, 0.75], ["P", "8g", 0.2121, 0.235, 0.1302]], "relaxed_in": "r²SCAN", "starting_structure": "a calculated one from the Open Quantum Materials Database"}, "values": {"host_band_gap_eV": 1.63, "stable_charges": [1, 0], "further_charges_may_be_stable": true, "transition_levels": [{"charges": "+1/0", "above_valence_band_eV": null, "below_conduction_band_eV": null}]}, "ground_state": {"method": "r²SCAN", "program": "our DFT code", "energy_above_hull_meV_per_atom": 15, "magnetic_order": "none"}, "notes_on_the_results": {"notes": ["VASP then ran HSE06 on two of the defect's structures and on the perfect cell, with the atoms held. Those are the states that were stable in r²SCAN or might become so, and the hybrid hasn't tested any other charge. The valence-band top is the perfect cell's highest level, moved by r²SCAN's step from its k-point to the true top, and the gap of 1.6 eV is HSE06's by our DFT code. These values leave out spin–orbit coupling, which narrows the ground state's gap by 0.03 eV.", "A carrier is widely spread in the hybrid. In so small a cell its exchange with itself and the size correction then make its level too deep, so that isn't settled.", "As the Fermi level rises through the gap, the defect's charge goes from +1 to 0. (+1/0) isn't settled, and came out 1.25 eV above the valence-band top and 0.38 eV below the conduction-band bottom. No negative state was found to be stable in the gap.", "Counting from the valence-band top, the study from r²SCAN's energies, in the same gap, has (+1/0) at 1.28 eV.", "At a charge of +1, it has 4 P at 2.49 Å, where Sn had 4 P at 2.49 Å. At a charge of 0, with one unpaired electron and 53% of the atoms' spin on one Sb and four P, it has 4 P at 2.53 Å, where Sn had 4 P at 2.49 Å.", "At a charge of 0 a carrier has a wide orbital, which in so small a cell gains up to 0.15 eV too much by exchange with itself, so it may be bound that much less.", "At a charge of −1 the extra electrons spread widely from each of the search's usual starting structures that settled in PBEsol, whose conduction band lies too low. So three distorted starting structures were relaxed again at a k-point where that band lies 0.57 eV higher. None gave a settled structure with those electrons localised in the gap. A DX centre isn't ruled out."], "on_the_method": {"known_error": "Twenty donors' levels were 0.13 eV from measured ones on average, but the eight deeper than 0.1 eV were 0.3 off and the worst 1.2."}}, "run_times": {"this_property": ["Our DFT code, r²SCAN single point (8 atoms, 75 k-points): 8 s on 4 vCPUs (Intel Xeon Platinum 8259CL).", "Our DFT code, HSE06 single point with band energies, 2 runs (8 atoms, 5×5×5 k-mesh): 53 s (bands at 1 k-point) and 65 s (bands at 3 k-points) on 16 vCPUs (Intel Xeon).", "Our DFT code, r²SCAN single point with band energies (8 atoms, 128 k-points, bands at 4 k-points): 6 s on 4 vCPUs (AMD EPYC).", "Our DFT code, r²SCAN DFPT Γ-point phonons, permittivity and Born charges with their ground state (8 atoms, 144 k-points, further k-points of its own for the field's response): 26 s on 16 vCPUs (AMD EPYC).", "pydefect, finite-size charge corrections, 10 runs: 2 to 3 s each on 4 vCPUs (AMD EPYC), summing to 23 s.", "Its runs, timed or not, include those on the perfect crystal, and the semilocal search for the defect's structures."]}}